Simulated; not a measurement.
{"formula": "CuTi2O2(PO4)2", "space_group": "P2_1/c", "property": "dielectric response", "method": {"name": "r²SCAN finite displacements for the vibrations and the Born charges, by forces and Berry phases, and HSE06 perturbation theory for the electronic permittivity, at 0 K, in its magnetic order", "program": "dft", "known_error": "In our tests of this method on magnetic insulators in which HSE06 gave a value, most of them with a U, the electronic permittivity was typically 5% from the measured one (12 crystals, whose mean errors reached 10%), and the static one typically 7% (15, many measured at room temperature, whose mean errors reached 21%)."}, "notes": ["Perturbation theory here doesn't take r²SCAN with spin, so the electronic permittivity is HSE06's, on the same structure.", "The indices and the reflectance, at normal incidence, hold well below the gap and above the vibrations, and the polarisability is by Clausius and Mossotti's relation. A single permittivity is a mean over directions, and the single index and the reflectance follow from the mean electronic permittivity. The principal indices are listed lowest first, and the birefringence is their spread.", "Tensors have x along a and y in the plane of a and b, and a Born tensor is that of the atom at its site's listed position, with a row for each direction of the field. An element's sites are numbered in the structure's order.", "The listed frequencies are harmonic, at Γ and transverse, with each degenerate set given once. Stability away from Γ wasn't calculated.", "The remaining notes are on the crystal's structure and ground state.", "r²SCAN can choose the wrong magnetic order, or give one to a crystal that really has none."], "caution": "Some of these results are doubtful; see the notes after them.", "structure": {"cell": {"a": 7.055, "b": 7.845, "c": 7.281, "beta": 119.11}, "sites": [["Cu", "2a", 0, 0, 0], ["Ti", "4e", 0.2626, 0.2184, 0.4644], ["P", "4e", 0.2502, 0.5977, 0.2521], ["O", "4e", 0.0565, 0.7122, 0.1221], ["O", "4e", 0.1843, 0.029, 0.8755], ["O", "4e", 0.2248, 0.1474, 0.2222], ["O", "4e", 0.3126, 0.0096, 0.6142], ["O", "4e", 0.4413, 0.7075, 0.4032]], "relaxed_in": "r²SCAN", "starting_structure": "a calculated one from the Materials Project"}, "values": {"static_permittivity": 11.0, "electronic_permittivity": 3.59, "ionic_permittivity": 7.42, "refractive_index": 1.9, "principal_refractive_indices": [1.843, 1.849, 1.992], "birefringence": 0.148, "reflectance_below_the_gap": 0.096, "electronic_polarisability_Å3_per_formula_unit": 19.5, "static_permittivity_tensor": [[9.39, 0, 0.24], [0, 9.3, 0], [0.24, 0, 14.3]], "electronic_permittivity_tensor": [[3.42, 0, -0.06], [0, 3.4, 0], [-0.06, 0, 3.96]], "born_charges_e": [{"site": "Cu", "mean": 2.12, "tensor": [[2.0, 0.13, -0.41], [0.44, 2.14, 0.29], [-0.04, 0.38, 2.24]]}, {"site": "Ti", "mean": 5.18, "tensor": [[4.78, 0.55, -0.21], [0.77, 4.61, 0.29], [0.02, 0.26, 6.16]]}, {"site": "P", "mean": 4.67, "tensor": [[4.69, 0.65, 0.89], [-0.09, 4.65, 0.55], [-0.13, 0.51, 4.68]]}, {"site": "O1", "mean": -2.09, "tensor": [[-2.71, 0.54, -0.9], [0.66, -1.87, 0.51], [-0.79, 0.5, -1.7]]}, {"site": "O2", "mean": -2.02, "tensor": [[-2.01, 0.64, 0.58], [0.34, -2.46, -0.63], [0.63, -0.68, -1.59]]}, {"site": "O3", "mean": -2.26, "tensor": [[-1.25, -0.05, 0.83], [-0.07, -1.38, -0.64], [1.03, -0.68, -4.15]]}, {"site": "O4", "mean": -2.18, "tensor": [[-1.57, -0.6, 0.53], [-0.75, -2.69, 1.35], [0.73, 1.7, -2.29]]}, {"site": "O5", "mean": -2.36, "tensor": [[-2.93, -1.19, -1.51], [-1.2, -1.93, -1.03], [-1.48, -0.99, -2.22]]}], "infrared_active_frequencies_cm-1": [100, 107, 125, 128, 132, 178, 184, 207, 227, 229, 234, 258, 268, 275, 297, 304, 314, 323, 334, 339, 347, 353, 371, 376, 381, 399, 417, 514, 529, 558, 575, 603, 611, 632, 643, 684, 798, 970, 976, 1006, 1039, 1043, 1054, 1129, 1156], "permittivity_that_each_adds": [0.02, 0.06, 0.01, 0.02, 0.08, 1.06, 0.12, 0.01, 0.2, 0.03, 0.03, 0.01, 0.03, 0.06, 0.2, 0.07, 0.06, 0.4, 0.2, 1.04, 0.21, 0.18, 0.33, 0.31, 0.43, 0.06, 0.07, 0.03, 0.16, 0.09, 0.01, 0.04, 0.11, 0.03, 0.0, 0.72, 0.04, 0.21, 0.05, 0.23, 0.14, 0.23, 0.03, 0.01, 0.02], "other_optical_frequencies_cm-1": [66, 110, 135, 150, 164, 179, 188, 199, 206, 240, 246, 262, 266, 275, 299, 310, 337, 348, 353, 359, 367, 380, 387, 435, 485, 512, 575, 589, 602, 605, 634, 639, 692, 804, 970, 985, 1007, 1041, 1061, 1069, 1071, 1127], "highest_polar_longitudinal_frequency_cm-1": 1231}, "ground_state": {"method": "r²SCAN", "program": "dft", "energy_above_hull_meV_per_atom": 0, "magnetic_order": "ferromagnetic", "kind_of_order_is_decided_in_this_method": false}, "notes_on_the_results": {"notes": ["Of the 7.42 that the ions add to the mean permittivity, 1.06 comes from the vibration at 178 cm⁻¹ (kinetic energy 51% O and 40% Cu), 1.04 from that at 339 cm⁻¹ (53% O, 32% Ti and 10% Cu) and 0.72 from that at 684 cm⁻¹ (84% O and 13% Ti). The polar vibrations' mean frequency, weighted by what each adds and taken over inverse squares, is 297 cm⁻¹. That leaves out those under 128 cm⁻¹, which together add only 0.09.", "The lowest optical vibration's kinetic energy is 95% O, and the highest one's 65% O and 35% P.", "Where the gap without exact exchange is narrow or closed, as it is here, HSE06's electronic permittivity can be far off.", "The structure's symmetry forbids piezoelectricity.", "For comparison, the crystal was relaxed again and calculated wholly in PBEsol, with a U of 7 eV on Cu. Its volume there is 0.4% larger. That gives a mean electronic permittivity of 4.32 and a static one of 12.4, with the lowest vibration at 69 cm⁻¹. That relaxation, and any run in PBEsol with phonons or Berry phases, count in this record's times, but not in its values.", "The remaining notes are on the crystal's structure and ground state.", "The magnetic order is undecided, since the lowest states are too close to rank with confidence.", "The gap depends on the order: in r²SCAN and on the same k-points, another state, with opposed spins and no net moment, has a gap that is 0.16 eV wider.", "Without a U, the gap in r²SCAN of a compound with moments on an open d shell can be several times too narrow."]}, "run_times": {"this_property": ["r²SCAN finite-difference Γ-point phonons with their ground state (30 atoms, 72 k-points, spin-polarised): 44 min on 16 vCPUs (AMD EPYC).", "r²SCAN single point with Berry-phase polarisation, 46 runs (30 atoms, 150 k-points, spin-polarised): 2.7 to 7.3 min each on 16 vCPUs (AMD EPYC), summing to 3.8 h.", "HSE06 single point (30 atoms, 3×3×3 k-mesh, spin-polarised): 66 s on 16 vCPUs (AMD EPYC).", "HSE06 DFPT permittivity and Born charges with their ground state (30 atoms, 3×3×3 k-mesh, spin-polarised): 31 min on 32 vCPUs (AMD EPYC).", "PBEsol+U single point, 2 runs (30 atoms, 32 k-points, spin-polarised): 23 to 32 s each on 4 vCPUs (AMD EPYC).", "PBEsol+U single point (30 atoms, 120 k-points, spin-polarised): 22 s on 16 vCPUs (AMD EPYC).", "PBEsol+U search for the lowest filling of the orbitals (30 atoms, 8 k-points, spin-polarised, light settings): 33 s on 4 vCPUs (AMD EPYC).", "PBEsol+U relaxation (30 atoms, 32 k-points, spin-polarised, 7 steps): 27 s on 16 vCPUs (AMD EPYC).", "PBEsol+U single point with band energies, 3 runs (30 atoms, 120 k-points, spin-polarised): from 30 s (bands at 36 k-points) to 51 s (bands at 76 k-points) on 16 vCPUs (AMD EPYC), summing to 1.9 min.", "PBEsol+U DFPT Γ-point phonons, permittivity and Born charges with their ground state (30 atoms, 48 k-points, 4×4×4 k-mesh for the field's response in a reduced basis, spin-polarised): 46 min on 16 vCPUs (AMD EPYC).", "Together these used 103 vCPU-hours."]}}